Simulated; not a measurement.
{"kind": "the pinning of a ferroelectric domain wall by a point defect", "material": "Hf₀.₅Zr₀.₅O₂ (ordered, in planes that alternate along c)", "phase": "the polar orthorhombic phase (Pca2₁), with its long axis a, its polar and spacer layers of oxygen stacked along b, and its polar axis c. Its non-polar parent is taken as the cubic fluorite", "condition": "a bulk crystal strained across its polar axis, by −2% in both directions, with c relaxed, as in a film", "wall": "180° wall on (010), with the tetragonal pattern kept and the polar layers in register", "domains": "B is A under the operation (−a,b,−c) about a cation's site of the cubic fluorite. The tetragonal pattern is the oxygen columns' alternating shift along a.", "route": "As the wall moves, each oxygen stays within its own tetrahedron of cations.", "defect": "Si in place of Hf, neutral", "site": "at (0, 0, 0) of the non-polar parent's cell", "method": "Plane-wave PAW DFT at 0 K, with no applied field and no zero-point energy, in our DFT code, whose builds are named with the runs below. The main method is r²SCAN+rVV10, on whose forces the structures were relaxed. The periodic cell has 264 sites and two walls, and is 54 Å long. Its vectors are held at the clean cell's, midway through a step. The defect repeats every 7.3 Å along the wall, one to 53 Å², and every energy is for that area. One wall was put at 4 places, 4.9 Å apart. At each, the defect began on its own site, wherever the switching had carried that, and its diffusion wasn't searched. Deep in a domain the defect lies 13.6 Å or more from either wall. Each time DFT relaxed it, the learned potential PET-MAD then relaxed 11 shaken copies, and DFT tried the lowest other forms that it found, and those from the wall's other places, if any. PET-MAD also relaxed up to 8 starts each time with one nearby oxygen moved by about 1 Å. DFT tried up to three low forms from those, and any like forms from the other places, short of a hop, which lowered none of the structures. A wall's stated distance leaves out any slide or lean of under a fifth of a step. At its lowest place, the host's moves and any empty site count from a clean cell whose wall lies only about there, which can shift them by 0.1 Å or more. A climbing elastic band joins each place to the next. It began on the clean wall's path, and on another too where PET-MAD found a lower one from other orders of the moving rows. The values in r²SCAN, PBEsol, LDA and HSE06 are single points on the main method's structures, stretched to each one's own lattice, which tend to agree better than separate relaxations would. At this wall the LDA can favour the form halfway through a step, where it usually has no point. So its barriers, which count from a band's ends, can lie far under its highest climbs, as they did by 21 to 69% in three alloys that are rich in Zr. Our DFT code's energies are on a shifted 2×2×1 k-mesh, at a cutoff of 540 eV (510 in HSE06). Its search for lower electronic states was on for each of those points, which were closed shells, without spin.", "numerical_checks": "For 55 cases in AlN, GaN and ZnO, a cell of 1.5 or 2 times the area, with longer columns, changed 54 bindings by 0.012 eV on average (7% of their mean size, and 0.15 eV at most, though some under 0.04 eV rose by half or more), and one by 0.22 eV, or 46% (GaN's N vacancy with a charge of +3, which took another form in the wider cell). But the barrier through the defect, less the clean wall's, fell in 46 of the 47 that have one, on average by about 100% of its mean size, and in nine enough to change its sign. For three defects in PbTiO₃, at 2.25 times the area, those two changes were 27% and 87%. For six at HfO₂'s Pbca wall, at twice the area, they were 7% and 104%, and for a charged vacancy the second changed sign. At another of HfO₂'s (010) walls three bindings fell by 8 to 38%, most for a charged vacancy that had held the wall partway through a step. So barriers, and such bindings, hold only for the cell that is named. Other walls of fluorites, and the niobates, hadn't been compared so. In 16 cases VASP's bindings on the same structures differed by 4% on average. Three times as many shaken copies changed none of 15 defects in AlN, HfO₂ and PbTiO₃ by over 1 meV, but shakes can miss a lower form altogether. Only fluorites can have had such starts, and the method says if they did. ", "series": ["The 180° wall on (010), with the tetragonal pattern kept and the polar layers in register, moving so that each oxygen stays within its own tetrahedron of cations, in Hf₀.₅Zr₀.₅O₂ (ordered, in planes that alternate along c), a bulk crystal strained across its polar axis, by −2% in both directions, with c relaxed, as in a film, with a defect at (0, 0, 0) of the non-polar parent's cell, in a supercell of 264 sites, changing the defect", "The 180° wall on (010), with the tetragonal pattern kept and the polar layers in register, moving so that each oxygen stays within its own tetrahedron of cations, in Hf₀.₅Zr₀.₅O₂ (ordered, in planes that alternate along c), with Si in place of Hf, neutral, at (0, 0, 0) of the non-polar parent's cell, changing the biaxial strain"], "lab_check": "No measured wall energy, barrier or binding energy was found for HfO₂ or ZrO₂, so these values are unchecked. Of the first twelve 180° walls calculated in Hf₀.₅Zr₀.₅O₂, the main method's lowest is the one that is locally Pbca, which is the one that has been imaged (PMC8814215). That is a weak test, since earlier calculations agree. A preprint's line scans find more La at two of HfO₂'s walls than in the domains (arXiv:2603.15041), and our mark, set beforehand, was that La paired with a vacancy binds by over 0.05 eV at more than half of the walls. It does so at four of the six that were calculated, one of them by only 0.07 eV, and the other two give no binding, since the vacancy hops. That too is weak, as it tests only a sign, and our rule for telling a hop was settled after those runs.", "doubts": ["Some of these results are doubtful; see the notes after them."], "frame": "The wall lies in the xy plane, with the domain A above it and B below, and a step moves it upwards, so that B grows. From the non-polar parent, A's cations are shifted against its anions towards +x, and B's towards −x, and at a 90° wall both towards +z as well. A row is a line of atoms along x.", "meanings": "The binding energy is how far the lowest of the wall's places lies below the defect deep in the domain that it prefers. It's about zero or negative for a defect that repels the wall. The highest climb is the largest rise from any place to a later one as the wall passes, where steps beyond those calculated are taken to have the clean barrier.", "binding_energy_eV": {"r²SCAN+rVV10": 0.797, "r²SCAN": 0.84, "PBEsol": 0.668, "LDA": 0.653, "HSE06": 0.783}, "energy_deep_in_B_less_that_deep_in_A_eV": {"r²SCAN+rVV10": 0.004, "r²SCAN": -0.001, "PBEsol": 0.006, "LDA": 0.011, "HSE06": -0.003}, "clean_wall's_barrier_eV": {"r²SCAN+rVV10": 0.115, "r²SCAN": 0.076, "PBEsol": 0.129, "LDA": 0.204, "HSE06": 0.096}, "barrier_of_the_step_through_the_defect_upwards_and_downwards_eV": {"r²SCAN+rVV10": [0.519, 0.097], "r²SCAN": [0.548, 0.09], "PBEsol": [0.401, 0.116], "LDA": [0.364, 0.101], "HSE06": [0.534, 0.135]}, "highest_climb_to_pass_the_defect_upwards_and_downwards_eV": {"r²SCAN+rVV10": [0.915, 0.912], "r²SCAN": [0.916, 0.916], "PBEsol": [0.802, 0.796], "LDA": [0.869, 0.857], "HSE06": [0.879, 0.882]}, "agreement": "The methods agree on the sign of the defect's binding energy to the wall, and span 22% of the largest value. The methods agree on the sign of the barrier of the step through the defect, as the mean of its two directions, less the clean wall's, and span 88% of the largest value. The methods agree on the sign of the highest climb to pass the defect, in the harder direction, less the clean wall's barrier, and span 21% of the largest value.", "as_the_wall_passes": {"states": ["defect deep in A", "wall 1.1 Å below the defect", "top of band 1", "wall 3.0 Å above the defect", "defect deep in B"], "energies_eV": {"r²SCAN+rVV10": [0.0, -0.797, -0.278, -0.375, 0.004], "r²SCAN": [0.0, -0.84, -0.292, -0.382, -0.001], "PBEsol": [0.0, -0.668, -0.267, -0.383, 0.006], "LDA": [0.0, -0.653, -0.289, -0.39, 0.011], "HSE06": [0.0, -0.786, -0.252, -0.386, -0.003]}}, "in_r²SCAN+rVV10": {"clean_wall_energy_mJ_per_m2": 432, "single_domain": {"lattice_Å": {"a": 5.146, "b": 4.938, "c": 5.132}, "tensile_stress_GPa": {"a": -10.6, "b": -10.0, "c": 0.0}, "change_of_polarisation_as_the_wall_passes_by_Berry_phases_µC_per_cm2": 120.7}, "deep_in_A": {"Si in place of Hf": {"distances_to_the_nearest_counter_ions_Å": [1.69, 1.7, 1.76, 1.81, 1.86, 2.85, 2.89, 3.13], "Bader_charge": 3.29}, "furthest_move_of_a_host_atom": "O, by 0.40 Å"}, "deep_in_B": {"Si in place of Hf": {"distances_to_the_nearest_counter_ions_Å": [1.69, 1.7, 1.76, 1.81, 1.86, 2.85, 2.89, 3.13], "Bader_charge": 3.29}, "furthest_move_of_a_host_atom": "O, by 0.40 Å"}, "at_the_lowest_of_the_wall's_places": {"Si in place of Hf": {"distances_to_the_nearest_counter_ions_Å": [1.67, 1.68, 1.69, 1.69, 2.57, 2.65, 2.66, 2.66], "Bader_charge": 3.3}, "furthest_move_of_a_host_atom": "O, by 0.45 Å"}}, "from_the_last_filled_level_to_the_first_empty_one_on_the_k-mesh_deep_in_A_deep_in_B_and_at_the_lowest_place_eV": {"r²SCAN+rVV10": [4.31, 4.38, 4.45], "HSE06": [5.4, 5.48, 5.56], "with_the_walls_and_no_defect": {"r²SCAN+rVV10": 4.47, "HSE06": 5.59}}, "structure_in_r²SCAN+rVV10": {"about": "The atoms within 3.9 Å of the defect at the lowest of the wall's places, in Å from it.", "atoms": ["Si 0.000 0.000 0.000", "O 0.949 -0.890 -1.048", "O -1.030 0.930 -0.956", "O 0.991 0.945 0.986", "O -1.010 -0.941 0.981", "O 1.481 -1.608 1.352", "O 1.489 1.598 -1.492", "O -1.497 1.537 1.574", "O -1.537 -1.636 -1.432", "Hf -0.026 -2.454 2.399", "Zr 2.436 -0.056 2.416", "Zr -2.526 -0.005 -2.445", "Zr -2.555 -0.083 2.416", "Zr 2.532 0.035 -2.465", "Zr -2.511 2.502 0.107", "Hf -0.026 -2.584 -2.437", "Hf 0.001 2.610 -2.444", "O 0.711 -0.721 3.432", "Zr 2.546 2.520 -0.068", "Hf -0.071 2.759 2.442", "Zr -2.586 -2.626 -0.068", "Zr 2.621 -2.644 0.107"]}, "notes_on_the_results": {"doubts": ["From 2 of its places all or part of the flat wall leant or moved, as it relaxed or in the search for lower forms."]}, "run_times": ["r²SCAN+rVV10 relaxation of the unit cell in our DFT code, with starts or steps proposed by the learned potential PET-MAD, and its Berry phases, 2 runs (12 atoms): 55 to 97 s each on 8 vCPUs (AMD EPYC).", "r²SCAN+rVV10 relaxations and elastic bands of a clean wall in our DFT code, with starts or steps proposed by the learned potential PET-MAD and a rough term for long-range fields (132 atoms): 8,440 s on 16 vCPUs (Intel Xeon).", "r²SCAN+rVV10 single points in our DFT code, with a search for lower electronic states, 3 runs (132 to 264 atoms): 1,267 to 2,127 s each on 16 vCPUs (AMD EPYC).", "r²SCAN+rVV10 relaxations and elastic bands of the clean wall in the defect's cell, in our DFT code, with starts or steps proposed by the learned potential PET-MAD (264 atoms): 3,837 s on 32 vCPUs (AMD EPYC).", "r²SCAN+rVV10 relaxations of the defect with the wall at one place, in our DFT code, with starts or steps proposed by the learned potential PET-MAD, 6 runs (264 atoms): 445 to 990 s each on 16 vCPUs (AMD EPYC, Intel Xeon).", "r²SCAN+rVV10 relaxations in our DFT code, where the defect's forms at the wall's places differed, from each other's (264 atoms): 4,163 s on 16 vCPUs (AMD EPYC).", "a search by the learned potential PET-MAD for forms of the defect with one anion moved far, and r²SCAN+rVV10 relaxations in our DFT code of any low ones, 6 runs: 11 to 235 s each on 16 vCPUs (AMD EPYC, Intel Xeon).", "r²SCAN+rVV10 elastic bands of one step of the wall, in our DFT code, with starts or steps proposed by the learned potential PET-MAD (264 atoms): 11,790 s on 16 vCPUs (Intel Xeon).", "r²SCAN relaxation of the unit cell in our DFT code, with starts or steps proposed by the learned potential PET-MAD, and its Berry phases, 2 runs (12 atoms): 61 to 68 s each on 8 vCPUs (AMD EPYC).", "r²SCAN single points in our DFT code, with a search for lower electronic states, 2 runs (264 atoms): 1,725 to 2,419 s each on 16 vCPUs (AMD EPYC).", "PBEsol relaxation of the unit cell in our DFT code, with starts or steps proposed by the learned potential PET-MAD, and its Berry phases, 2 runs (12 atoms): 62 to 100 s each on 8 vCPUs (AMD EPYC).", "PBEsol single points in our DFT code, with a search for lower electronic states, 2 runs (264 atoms): 532 to 1,030 s each on 16 vCPUs (AMD EPYC, Intel Xeon).", "LDA relaxation of the unit cell in our DFT code, with starts or steps proposed by the learned potential PET-MAD, and its Berry phases, 2 runs (12 atoms): 55 to 111 s each on 8 vCPUs (AMD EPYC).", "LDA single points in our DFT code, with a search for lower electronic states, 2 runs (264 atoms): 473 to 725 s each on 16 vCPUs (AMD EPYC).", "HSE06 relaxation of the unit cell in our DFT code, with starts or steps proposed by the learned potential PET-MAD, 2 runs (12 atoms): 60 to 75 s each on 8 vCPUs (AMD EPYC).", "HSE06 single points in our DFT code, with a search for lower electronic states, 2 runs (264 atoms): 215 to 218 s each on one H100."]}